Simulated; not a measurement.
{"formula": "Cs3PaSn2S6", "space_group": "C2/m", "property": "band gap under pressure", "method": {"name": "r²SCAN+rVV10, from cells of slightly less and more volume with the shape and atoms relaxed, at 0 K", "program": "dft", "known_error": "In our tests of r²SCAN on nine mostly stiff crystals without moments, the gap's dE/d ln V was on average 1.0 eV from the measured one and its dE/dP 7 meV per GPa, though a soft crystal's error per GPa can be many times that."}, "notes": ["The slopes leave out spin–orbit coupling, which can change them.", "The remaining notes are on the crystal's structure and ground state.", "Few compounds of Pa have been made, so a missing competing phase is likelier than usual.", "The gap in r²SCAN+rVV10 is typically 20 to 30% too narrow, by our tests.", "With spin–orbit coupling a gap in r²SCAN+rVV10 is usually too narrow, so it needn't be nearer the real one than the gap without."], "caution": "Some of these results are doubtful; see the notes after them.", "values": {"gap_slope_with_pressure_meV_per_GPa": -47.8, "gap_slope_with_log_volume_eV": 1.96, "least_direct_gap_slope_with_log_volume_eV": 1.63, "hydrostatic_bulk_modulus_GPa": 41.1}, "structure": {"cell": {"a": 7.319, "b": 12.618, "c": 8.192, "beta": 106.98}, "sites": [["Cs", "2a", 0, 0, 0], ["Cs", "4g", 0, 0.3221, 0], ["Pa", "2d", 0, 0.5, 0.5], ["Sn", "4h", 0, 0.1659, 0.5], ["S", "4i", 0.2568, 0, 0.6882], ["S", "8j", 0.2141, 0.3457, 0.682]], "relaxed_in": "r²SCAN+rVV10", "starting_structure": "a calculated one from the Alexandria database"}, "ground_state": {"method": "r²SCAN+rVV10", "program": "dft", "energy_above_hull_meV_per_atom": 23, "band_gap_eV": 1.31, "band_gap_with_spin_orbit_eV": 1.17, "magnetic_order": "none"}, "notes_on_the_results": {"notes": ["With 2% less and more volume (steps of 0.02 in ln V), and the shape and atoms relaxed, the pressure changes by +0.86 and −0.78 GPa, which is a bulk modulus of 41.1 GPa. Each 1% of volume changes a by 0.30%, b by 0.34% and c by 0.37%, and the angles too.", "The r²SCAN+rVV10 gap changes by −39 meV when squeezed and by +39 meV when stretched, so dE/d ln V is 1.96 eV and dE/dP is −47.8 meV per GPa.", "The least direct gap changes by −31 meV when squeezed and by +34 meV when stretched, so its dE/d ln V is 1.63 eV and its dE/dP is −39.7 meV per GPa.", "Its elastic constants didn't settle whether the structure is mechanically stable, and these results are for it with its symmetry kept."]}, "run_times": {"this_property": ["r²SCAN+rVV10 relaxation in a fixed cell, 7 runs (12 atoms, 5×5×5 k-mesh): from 16 s (2 steps) to 31 s (5 steps) on 16 vCPUs (Intel Xeon), summing to 2.6 min.", "r²SCAN+rVV10 single point with band energies, 3 runs (12 atoms, bands at 58 k-points): from 9 s to 15 s (both of those: 24 k-points) on 16 vCPUs (Intel Xeon), summing to 36 s.", "Together these used 52 vCPU-minutes."]}}